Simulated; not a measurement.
{"formula": "NH4La(C2O4)(SO4)·H2O", "space_group": "P2_1/c", "property": "refractive index and optical absorption", "method": {"name": "r²SCAN+rVV10 by independent particles, moved to HSE06's gap, without excitons, local fields, phonons or spin–orbit coupling", "program": "dft", "known_error": "In our tests on 54 crystals with direct gaps over 1.2 eV, it missed the refractive index measured below the gap by 3% on average, while Abbe numbers were about a quarter too high, and absorption near the edge was often only half the measured."}, "notes": ["r²SCAN+rVV10 misplaces the f levels of La, so the transitions from or to them are unreliable.", "The remaining notes are on the crystal's structure and ground state.", "The gap in r²SCAN+rVV10 is typically 20 to 30% too narrow, by our tests."], "caution": "The crystal's structure or ground state is in some doubt; see the notes after the results.", "values": {"refractive_index_at_long_wavelengths": 1.63, "electronic_permittivity": 2.67, "refractive_index_at_589_nm": 1.65, "refractive_index_at_589_nm_by_polarisation": {"along b": 1.64, "at 7° from a": 1.64, "nearly perpendicular to the ab plane": 1.67}, "birefringence_at_long_wavelengths": 0.025, "birefringence_at_589_nm": 0.026, "abbe_number": 57, "onset_of_direct_absorption_at_1_per_μm_eV": 5.38, "onset_above_band_gap_eV": 0.14, "onset_of_direct_absorption_at_10_per_μm_eV": 6.59, "direct_absorption_at_589_nm_per_μm": 0, "efficiency_of_an_ideal_solar_cell_0.5_μm_thick_by_direct_absorption_percent": 0.0}, "structure": {"cell": {"a": 6.765, "b": 8.737, "c": 14.892, "beta": 112.23}, "sites": [["N", "4e", 0.0263, 0.1438, 0.2944], ["H", "4e", 0.0756, 0.6098, 0.2728], ["H", "4e", 0.0289, 0.0394, 0.9115], ["H", "4e", 0.0659, 0.6706, 0.1658], ["H", "4e", 0.1282, 0.0555, 0.3267], ["H", "4e", 0.1121, 0.236, 0.2862], ["H", "4e", 0.2592, 0.0348, 0.9107], ["La", "4e", 0.329, 0.2415, 0.5816], ["C", "4e", 0.3641, 0.5375, 0.7281], ["C", "4e", 0.4202, 0.045, 0.7846], ["S", "4e", 0.2581, 0.6677, 0.0246], ["O", "4e", 0.0581, 0.7422, 0.96], ["O", "4e", 0.167, 0.0912, 0.9367], ["O", "4e", 0.2208, 0.0404, 0.1659], ["O", "4e", 0.251, 0.5037, -0.0042], ["O", "4e", 0.2826, 0.1373, 0.7334], ["O", "4e", 0.2818, 0.6792, 0.1267], ["O", "4e", 0.348, 0.6048, 0.7992], ["O", "4e", 0.3976, 0.5459, 0.3459], ["O", "4e", 0.4408, 0.7443, 1.0118]], "relaxed_in": "r²SCAN+rVV10", "starting_structure": "a calculated one from the Materials Project"}, "ground_state": {"method": "r²SCAN+rVV10", "program": "dft", "energy_above_hull_meV_per_atom": 24, "magnetic_order": "none"}, "notes_on_the_results": {"notes": ["Every transition is moved up by 1.32 eV, which makes the least direct gap 5.25 eV, as in HSE06. That is also its band gap, to within 0.02 eV.", "The transition across r²SCAN+rVV10's least direct gap, at Γ, is forbidden or nearly so: its Kane energy 2|p|²/m is under 0.01 eV. The first transition at that point whose mean Kane energy is 1 eV or more lies 1.60 eV higher.", "Some polarisation reaches 1 per μm at 5.33 eV, and at 5.50 eV all of them do, a spread of 0.16 eV. The first polarisation lies at 12° from c and the last at 22° from a, 58° apart.", "Up to 12 eV, the mean ε₂, smoothed by 0.1 eV, has peaks of 0.32 at 5.7 eV, 2.2 at 7.2 eV and 2.7 at 9.5 eV.", "The onsets share the error of HSE06's gap. In our tests on crystals other than halides to which it gave 4 to 6 eV, HSE06 missed 14 measured band gaps by 0.4 eV on average, nearly always too narrow, and 28 edges of absorption by as much, either way.", "The remaining notes are on the crystal's structure and ground state.", "Started from a learned potential's guess instead, DFT relaxes the crystal into another form, with space group P2_1/c and 9.94 Å³ per atom, which is 5 meV per atom lower, and which the energy above the hull doesn't count."]}, "run_times": {"this_property": ["HSE06 single point with band energies (80 atoms, 8 k-points, bands at 5 k-points): 47 s on 32 vCPUs (AMD EPYC).", "r²SCAN+rVV10 single point with independent-particle optics (80 atoms, 24 k-points, 12-point k-mesh for the optics, 423 bands, k·p interpolation between the k-points): 80 s on 16 vCPUs (AMD EPYC).", "r²SCAN+rVV10 single point with independent-particle optics (80 atoms, 24 k-points, 1 k-point for the optics, 169 empty bands): 49 s on 16 vCPUs (AMD EPYC).", "Together these used 59 vCPU-minutes."]}}